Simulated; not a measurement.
{"formula": "Cr4Ni15Ga", "space_group": "P4/mmm", "property": "orbital make-up of the electronic states", "method": {"name": "r²SCAN, with Löwdin's projections of the states", "program": "our DFT code", "known_error": "In our tests on 61 crystals, our DFT code and VASP agreed within 0.05 eV on a centre and 1 point on a share nine times in ten, but another choice of orbitals often changes a share by 10 to 60% of itself, and typically moves a centre by 0.1 eV, or by 0.3 for an early metal's d and 0.7 for a metal's p."}, "notes": ["Our DFT code projects the states on free atoms' orbitals, made orthogonal by Löwdin's method, and our own script averages over energy, so counts and shares are approximate.", "A shell's centre is the mean energy of the middle 80% of its filled states, over all its element's atoms, and its marks are the means around their 10% and 90% points. Its count includes its share of the bonds, so a formally empty shell has one too.", "Energies are from the Fermi level, and states are counted down to −12 eV, or −17 for Cr 3d, Ga 4s and Ga 4p. A shell may have gaps between its marks, so its centre is a mean and needn't be a level. Weight in a distant band can pull a mark far out, and the centre too.", "Densities of states are of both spins, and are converged to about 5%, except beside narrow peaks and in dips. Those at the Fermi level are averaged over about 0.1 eV, so beside a steep edge they take in its tail.", "The rest of the states lies in shells that aren't named, such as most elements' outer s, or in no orbital, as between the atoms. Most metals' empty p shells aren't projected on, so their neighbours' counts and shares take in part of that weight.", "The remaining notes are on the crystal's structure and ground state.", "r²SCAN puts the magnetic metals Cr, Fe and Co too low in energy beside many of their compounds, so one that has been made can seem unstable, most of all where that element is among its competing phases.", "r²SCAN can give a metal moments that are too large, or that the real one lacks, and can choose the wrong order."], "values": {"filled_shells": {"Cr 3d": {"electrons_per_atom": 5.1, "centre_eV": -2.45, "lower_mark_eV": -4.6, "upper_mark_eV": -0.4}, "Ni 3d": {"electrons_per_atom": 8.8, "centre_eV": -2.11, "lower_mark_eV": -3.9, "upper_mark_eV": -0.6}, "Ga 4s": {"electrons_per_atom": 1.3, "centre_eV": -7.6, "lower_mark_eV": -10.0, "upper_mark_eV": -2.5}, "Ga 4p": {"electrons_per_atom": 2.6, "centre_eV": -4.41, "lower_mark_eV": -7.4, "upper_mark_eV": -1.8}}, "states_at_the_fermi_level_per_eV_per_atom": 1.01, "mean_states_per_eV_per_atom_in_ranges_from_the_fermi_level": {"−1.5 to 0 eV": 1.77, "−0.3 to 0 eV": 1.28, "0 to 0.3 eV": 0.84, "0 to 1.5 eV": 0.69}, "shares_at_the_fermi_level_percent": {"Ni 3d": 73, "Cr 3d": 22, "Ga 4p": 1, "the rest": 5}, "states_at_the_fermi_level_per_eV_per_atom_of_its_element": {"Cr 3d": 1.11, "Ni 3d": 0.98, "Ga 4s": 0.033, "Ga 4p": 0.13}}, "structure": {"cell": {"a": 3.527, "c": 17.663}, "sites": [["Cr", "2g", 0, 0, 0.2], ["Cr", "2g", 0, 0, 0.4003], ["Ni", "1c", 0.5, 0.5, 0], ["Ni", "2e", 0, 0.5, 0.5], ["Ni", "2h", 0.5, 0.5, 0.1996], ["Ni", "2h", 0.5, 0.5, 0.4], ["Ni", "4i", 0, 0.5, 0.1006], ["Ni", "4i", 0, 0.5, 0.2996], ["Ga", "1a", 0, 0, 0]], "relaxed_in": "r²SCAN", "starting_structure": "a calculated one from the Alexandria database"}, "ground_state": {"method": "r²SCAN", "program": "our DFT code", "energy_above_hull_meV_per_atom": 17, "magnetic_order": "ferrimagnetic"}, "notes_on_the_results": {"notes": ["Within 1.5 eV of the Fermi level the density of states, per eV and atom and averaged over about 0.1 eV, is highest (2.49) at the lower end of that range. Within 1.5 eV of the Fermi level it is lowest (0.45) at +1.00 eV."]}, "run_times": {"this_property": ["Our DFT code, r²SCAN single point with density of states (20 atoms, 300 k-points, 1,444-point k-mesh for the density of states, spin-polarised): 2.4 min on 16 vCPUs (Intel Xeon)."]}}